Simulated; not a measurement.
{"formula": "Rb3Ag2UCl9", "space_group": "C2/m", "property": "relaxed structure and formation energy", "method": {"name": "r²SCAN+U (U = 1 eV on uranium)", "program": "dft", "known_error": "On oxides and halides of Ce and uranium in our tests, it missed measured formation enthalpies by 0.04 eV per atom on average."}, "notes": ["A learned potential took the relaxation's first steps, and DFT finished it. No distortion of lower symmetry was looked for, except any that an order of spins or orbitals brings, so the crystal may be unstable against one.", "The values with spin–orbit coupling rest on a further run, with no atom moved and the spins started along c. All the others leave it out.", "The hull is built from a list of measured and predicted phases of these elements, in the same method. Most of those were relaxed by a learned potential and then loosely by DFT, which in a few left the potential's cell as it was.", "The energies of the metals with a U, and of O₂, F₂ and Cl₂, each have a shift that is fitted to measured formation enthalpies.", "A label such as Rb1 counts that element's sites, in the structure's order.", "The formation energy is relative to bcc Rb, fcc Ag, uranium's fitted energy and Cl₂'s fitted energy.", "Our list of phases has no other structure of this formula, so none was compared.", "The moments on uranium are the spins alone, without the orbital moment, which opposes the spin and is usually as large or larger. The real moments on uranium, and their order, may be quite different, or they may vanish.", "Uranium has no stable isotope, so this crystal is radioactive.", "The formation energy isn't corrected for spin–orbit coupling.", "In our tests on UO₂, CeO₂ and CeF₃, the gap in r²SCAN+U was about 1 to 3 eV too narrow (against the measured gaps in Chen and Kaltsoyannis, J. Phys. Chem. C 126, 11426, 2022; Lukens et al., Chemical Science, 2023; and Itoh et al., Journal of Luminescence, 2009).", "r²SCAN+U can choose the wrong magnetic order, or give one to a crystal that really has none."], "caution": "Some of these results are doubtful; see the notes after them.", "values": {"formation_energy_eV_per_atom": -1.776, "energy_above_hull_meV_per_atom": 29, "band_gap_eV": 0.85, "gap_is_direct": false, "least_direct_gap_eV": 1.02, "density_g_per_cm3": 3.74, "volume_Å3_per_atom": 30.5, "magnetic_order": "ferromagnetic", "kind_of_order_is_decided_in_this_method": false, "net_moment_μB_per_formula_unit": 2.0, "band_gap_with_spin_orbit_eV": 0.86, "dimensions_of_bonding": 3, "is_polar": false, "nearest_neighbours_Å": {"Ag–Cl": 2.6, "U–Cl": 2.62, "Rb–Cl": 3.28}, "neighbours": {"Rb1": "10 Cl (4 at 3.55, 4 at 3.70 and 2 at 3.84 Å) [2 more Cl at 4.54 Å]", "Rb2": "10 Cl at 3.28 to 4.05 Å and 1 Ag at 3.97 Å [2 more Cl at 4.65 Å]", "Ag": "6 Cl at 2.60 to 2.94 Å [AgCl₆ octahedron, uneven bonds, angles 82 to 104°]", "U": "6 Cl (4 at 2.62 and 2 at 2.66 Å) [UCl₆ octahedron]", "Cl1 and Cl2": "2 Ag at 2.60 to 2.63 Å (180° apart) and 4 Rb (2 at 3.28 to 3.33 and 2 at 3.70 to 3.84 Å)", "Cl3": "1 U at 2.66 Å, 1 Ag at 2.74 Å and 3 Rb (1 at 3.69 and 2 at 4.05 Å)", "Cl4": "1 U at 2.62 Å, 1 Ag at 2.94 Å and 3 Rb (1 at 3.50, 1 at 3.55 and 1 at 3.97 Å)"}, "lowest_mixture_of_other_formulas": [{"formula": "Rb2UCl6", "space_group": "P-3m1", "share_of_atoms": 0.6, "formation_energy_eV_per_atom": -2.231, "structure_is_by_analogy": true}, {"formula": "AgCl", "space_group": "Fm-3m", "share_of_atoms": 0.2, "formation_energy_eV_per_atom": -0.63, "structure_is_from": "the Materials Project"}, {"formula": "Rb2AgCl3", "space_group": "Pnma", "share_of_atoms": 0.2, "formation_energy_eV_per_atom": -1.702, "structure_is_from": "the Materials Project"}], "energy_above_that_mixture_meV_per_atom": 29}, "structure": {"cell": {"a": 12.64, "b": 7.67, "c": 9.442, "beta": 91.6}, "sites": [["Rb", "2a", 0, 0, 0], ["Rb", "4i", 0.3303, 0, 0.263], ["Ag", "4i", 0.3276, 0, 0.8428], ["U", "2c", 0, 0, 0.5], ["Cl", "2b", 0, 0.5, 0], ["Cl", "4e", 0.25, 0.25, 0], ["Cl", "4i", 0.1973, 0, 0.6056], ["Cl", "8j", 0.0549, 0.2378, 0.3162]], "relaxed_in": "r²SCAN+U (U = 1 eV on uranium)", "before_relaxation": {"source": "a calculated one from the Alexandria database", "space_group": "P-3m1", "cell": {"a": 7.613, "c": 9.612}, "sites": [["Rb", "1a", 0, 0, 0], ["Rb", "2d", "1/3", "2/3", 0.26], ["Ag", "2d", "1/3", "2/3", 0.8487], ["U", "1b", 0, 0, 0.5], ["Cl", "3e", 0.5, 0, 0], ["Cl", "6i", 0.1615, 0.8385, 0.6605]]}}, "notes_on_the_results": {"notes": ["Another state ties with parallel spins, which are shown by convention.", "The crystal's relaxation moved far from the starting structure.", "The crystal's relaxation began in space group P-3m1 with 15 atoms in the primitive cell, and didn't keep that symmetry.", "Through its 6 Cl, Ag shares corners with 3 Ag (Ag–Cl–Ag 180°) and 3 U. Through its 6 Cl, U shares corners with 6 Ag. That count leaves out Rb.", "The magnetic order is undecided, since the lowest states are too close to rank with confidence.", "The gap depends on the order: in r²SCAN+U and on the same k-points, another state, with opposed spins and no net moment, has a gap that is 0.06 eV wider.", "Occupations of the f shells' natural orbitals, out of 1 for each spin, with U = 1 eV on uranium: U, majority 1.00 × 2, 0.17, 0.15, 0.07, 0.04 × 2 and minority 0.09 × 2, 0.08, 0.04 × 2, 0.03, 0.00. These 5f orbitals are found without spin–orbit coupling, which would mix them, so the real states are combinations of them.", "The electrons with a U may settle in several states, and this is the lowest that a search found in this cell. The orbitals with a U have less symmetry than the starting structure, and the atoms were free to follow. An order of f orbitals can distort a crystal far more here than it really does.", "The band gap is indirect, from Γ to the zone-boundary point k = (0.5, 0.5, 0). Both edges of the gap belong to the majority spin. The least direct gap within one spin lies at a point near k = (0.43, 0.39, −0.29). Here k is in the reciprocal axes of the conventional cell."]}, "run_times": {"relaxation_and_ground_state": ["The learned potential PET-OMat, first guess at the structure, which DFT may not use (15 atoms): 11 s on 4 vCPUs (Intel Xeon).", "r²SCAN+U single point, 15 runs (15 atoms): from 13 s (36 k-points, light settings) to 9.5 min (18 k-points, spin-polarised) on 4 vCPUs, summing to 33 min.", "r²SCAN+U single point, 9 runs (spin-polarised): from 42 s (15 atoms, 90 k-points) to 3.0 min (30 atoms, 45 k-points) on 16 vCPUs, summing to 13 min.", "r²SCAN+U search for the lowest filling of the orbitals, 3 runs (15 atoms, 9 k-points, spin-polarised, light settings): 57 s to 9.6 min each on 4 vCPUs, summing to 12 min.", "r²SCAN+U relaxation, 3 runs (15 atoms, spin-polarised): from 92 s (48 k-points, 7 steps) to 8.6 min (18 k-points, 24 steps) on 16 vCPUs, summing to 13 min.", "r²SCAN+U single point with band energies, 4 runs (15 atoms, spin-polarised): from 35 s (90 k-points, bands at 89 k-points) to 1.7 min (90 k-points, bands at 15 k-points) on 16 vCPUs, summing to 3.7 min.", "r²SCAN+U+SOC single point with band energies (15 atoms, 36 k-points, bands at 15 k-points): 4.3 min on 16 vCPUs (Intel Xeon).", "Together these used 12 vCPU-hours."]}}